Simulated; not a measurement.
{"series": "Permittivity and gap: perovskite ATaO₃, as a (110) film at −2% biaxial strain", "what_changes": "A", "about": "These values are gathered from the members' own records, and the series may have further members that aren't given here. A pair of members is compared in the methods that have both. The methods disagree on it if two put it in opposite orders, each by more than any stated margin, and it's otherwise too close to tell if one is within that margin. Signs are counted likewise. A percentage is null where the mean size is within the margin. Agreement between methods doesn't show that they're right.", "quantities": [{"quantity": "1000 over the static permittivity normal to the film", "methods_and_checks": ["DFT in VASP at 0 K, in small ordered cells, from structures that the learned potential PET-MAD proposed. Each functional has its own relaxations. A ferroelectric cell's permittivity is that of one frozen domain. So a dopant or strain that makes it more polar can lower it here, and yet raise it at room temperature, by bringing the Curie point nearer. No such permittivity has a check against measurements. Of the checks against measurements that bear on such cells, r²SCAN+rVV10 passed 2 and missed 3, as the members' records say. "]}, {"quantity": "1000 over the mean static permittivity", "methods_and_checks": ["DFT in VASP at 0 K, in small ordered cells, from structures that the learned potential PET-MAD proposed. Each functional has its own relaxations. A ferroelectric cell's permittivity is that of one frozen domain. So a dopant or strain that makes it more polar can lower it here, and yet raise it at room temperature, by bringing the Curie point nearer. No such permittivity has a check against measurements. Of the checks against measurements that bear on such cells, r²SCAN+rVV10 passed 2 and missed 3, as the members' records say. "]}, {"quantity": "the permittivity between fields of ±1 MV/cm normal to the film", "methods_and_checks": ["DFT in VASP at 0 K, in small ordered cells, from structures that the learned potential PET-MAD proposed. Each functional has its own relaxations. Of the checks against measurements that bear on such cells, r²SCAN+rVV10 passed none and missed 1, as the members' records say."]}, {"quantity": "the gap, in eV", "methods_and_checks": ["DFT in VASP at 0 K, in small ordered cells, from structures that the learned potential PET-MAD proposed. Each functional has its own relaxations, but for the hybrids and any G₀W₀, which are on the r²SCAN+rVV10 structures. Of the checks against measurements that bear on such cells, HSE06 passed 1 and missed none, as the members' records say."], "agreement": {"margin": 0.02, "all methods": {"on_each_pair's_order": {"agree": 1, "disagree": 0}}, "PBEsol against r²SCAN+rVV10": {"on_each_pair's_order": {"agree": 1, "disagree": 0}, "mean_difference": -0.555, "mean_absolute_difference_as_percent_of_the_mean_size": 18.6}, "LDA against r²SCAN+rVV10": {"on_each_pair's_order": {"agree": 1, "disagree": 0}, "mean_difference": -0.525, "mean_absolute_difference_as_percent_of_the_mean_size": 17.6}, "HSE06 against r²SCAN+rVV10": {"on_each_pair's_order": {"agree": 1, "disagree": 0}, "mean_difference": 0.975, "mean_absolute_difference_as_percent_of_the_mean_size": 32.6}, "dielectric-dependent hybrid against r²SCAN+rVV10": {"on_each_pair's_order": {"agree": 1, "disagree": 0}, "mean_difference": 1.19, "mean_absolute_difference_as_percent_of_the_mean_size": 39.8}}}]}